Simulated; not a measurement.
{"formula": "V2Co3Pt", "space_group": "Cmmm", "property": "relaxed structure and formation energy", "method": {"name": "r²SCAN", "program": "dft", "known_error": "On magnetic metals in our tests, it missed measured formation enthalpies by 0.08 eV per atom and volumes by 2% on average. Its competing phases and elements may have used any of our builds. Put on one zero, their energies agreed within 0.13 meV per atom in nine of ten, but about one magnetic run in fifty ended in another state."}, "notes": ["A learned potential took the relaxation's first steps, and DFT finished it. No distortion of lower symmetry was looked for, except any that an order of spins or orbitals brings, so the crystal may be unstable against one.", "The values with spin–orbit coupling rest on a further run, with no atom moved and the spins started along c. All the others leave it out.", "The hull is built from a list of measured and predicted phases of these elements, in the same method. Most of those were relaxed by a learned potential and then loosely by DFT, which in a few left the potential's cell as it was.", "In our tests the cohesive energies of 22 transition metals missed by 0.4 eV per atom on average, and a compound carries its elements' errors in proportion.", "The states at the Fermi level are averaged over about 0.1 eV.", "A label such as Co1 counts that element's sites, in the structure's order.", "The formation energy is relative to bcc V, ferromagnetic fcc Co (lower in r²SCAN than its usual form) and fcc Pt.", "Our list of phases has no other structure of this formula, so none was compared.", "r²SCAN puts the magnetic metals Cr, Fe and Co too low in energy beside many of their compounds, so one that has been made can seem unstable, most of all where that element is among its competing phases. In our tests, the formation energies of CoSb, Co₂P, Zr₂Co, HfCo₂, FeGe, FeSi and Cr₃Si lay about 0.1 to 0.2 eV per atom above measured ones, but those of Pt's alloys with Cr or Fe (CrPt₃, FePt, FePt₃ and Fe₃Pt) lay about as far below.", "r²SCAN can give a metal moments that are too large, or that the real one lacks, and can choose the wrong order."], "values": {"formation_energy_eV_per_atom": -0.152, "energy_above_hull_meV_per_atom": 126, "cohesive_energy_eV_per_atom": 5.02, "band_gap_eV": 0.0, "states_at_fermi_level_per_eV_per_atom": 0.68, "unenhanced_sommerfeld_coefficient_mJ_per_K2_per_mol_of_atoms": 1.59, "density_g_per_cm3": 10.75, "volume_Å3_per_atom": 12.2, "magnetic_order": "antiferromagnetic", "kind_of_order_is_decided_in_this_method": true, "net_moment_μB_per_formula_unit": 0.0, "formation_energy_with_spin_orbit_eV_per_atom": -0.154, "band_gap_with_spin_orbit_eV": 0.0, "states_at_fermi_level_with_spin_orbit_per_eV_per_atom": 0.68, "dimensions_of_bonding": 3, "is_polar": false, "nearest_neighbours_Å": {"V–Co": 2.52, "Co–Pt": 2.56}, "neighbours": {"V": "8 Co (4 at 2.52 and 4 at 2.56 Å), 2 Pt at 2.65 Å and 2 V at 2.70 Å [cuboctahedron]", "Co1": "4 V at 2.52 Å, 4 Pt at 2.56 Å and 4 Co at 2.71 Å [cuboctahedron]", "Co2": "6 V (2 at 2.52 and 4 at 2.56 Å), 2 Pt at 2.58 Å and 4 Co (2 at 2.59 and 2 at 2.71 Å) [cuboctahedron]", "Pt": "8 Co (4 at 2.56 and 4 at 2.58 Å) and 4 V at 2.65 Å [cuboctahedron]"}, "shortest_distances_of_other_pairs_Å": {"Pt–Pt": 3.43}, "lowest_mixture_of_other_formulas": [{"formula": "VCo", "space_group": "Pm-3m", "share_of_atoms": 0.333, "formation_energy_eV_per_atom": -0.155, "structure_is_from": "the Materials Project"}, {"formula": "VPt", "space_group": "Pmma", "share_of_atoms": 0.333, "formation_energy_eV_per_atom": -0.678, "structure_is_from": "the Materials Project"}, {"formula": "Co", "share_of_atoms": 0.333}], "energy_above_that_mixture_meV_per_atom": 126}, "structure": {"cell": {"a": 3.807, "b": 11.22, "c": 3.427}, "sites": [["V", "4i", 0, 0.3356, 0], ["Co", "2c", 0.5, 0, 0.5], ["Co", "4j", 0, 0.1715, 0.5], ["Pt", "2a", 0, 0, 0]], "relaxed_in": "r²SCAN", "before_relaxation": {"source": "a calculated one from the Alexandria database", "space_group": "Cmmm", "cell": {"a": 3.694, "b": 11.106, "c": 3.544}, "sites": [["V", "4i", 0, 0.3354, 0], ["Co", "2c", 0.5, 0, 0.5], ["Co", "4j", 0, 0.1698, 0.5], ["Pt", "2a", 0, 0, 0]]}}, "run_times": {"relaxation_and_ground_state": ["The learned potential PET-OMat, first guess at the structure, which DFT may not use (6 atoms): 16 s on 4 vCPUs (AMD EPYC).", "r²SCAN single point, 12 runs (6 atoms): from 6 s (648 k-points, light settings) to 47 s (1,200 k-points, spin-polarised) on 4 vCPUs, summing to 4.7 min.", "r²SCAN single point, 18 runs (12 atoms, spin-polarised): from 7 s (300 k-points, light settings) to 62 s (600 k-points) on 16 vCPUs, summing to 5.7 min.", "r²SCAN relaxation, 7 runs (spin-polarised): from 9 s (6 atoms, 540 k-points, 6 steps) to 2.4 min (12 atoms, 270 k-points, 10 steps) on 16 vCPUs, summing to 5.6 min.", "r²SCAN single point (6 atoms, 600 k-points, spin-polarised, light settings): 76 s on 4 vCPUs (Intel Xeon).", "r²SCAN single point with band energies (12 atoms, 675 k-points, bands at 249 k-points, spin-polarised): 24 s on 16 vCPUs (AMD EPYC).", "r²SCAN single point with density of states (12 atoms, 135 k-points, 1,080-point k-mesh for the density of states, spin-polarised): 16 s on 16 vCPUs (AMD EPYC).", "r²SCAN+SOC single point with density of states (12 atoms, 135 k-points, 1,080-point k-mesh for the density of states): 66 s on 16 vCPUs (Intel Xeon).", "Together these used 3.9 vCPU-hours."]}}